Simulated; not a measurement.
{"material": "LuB₂ on 4H-SiC(0001)", "family": "contacts to silicon carbide", "design": {"semiconductor": "4H-SiC", "face": "(0001)", "contact": "LuB2"}, "name": "LuB₂ on 4H-SiC(0001)", "semiconductor": "4H-SiC", "semiconductor_face": "(0001)", "contact": "LuB2", "contact_structure": "relaxed from COD 1510749", "contact_space_group": "P6/mmm", "spin": "none, so any magnetic order is left out", "terminating_element": null, "segregated_element": null, "method": "Periodic cells of alternating semiconductor and contact, each with two interfaces and its own orientation of the contact, which takes the strain. The learned potential PET-MAD chose each cell's endings and arrangement. Our DFT code then relaxed all but the semiconductor's middle in r²SCAN (PAW, 480 eV). A barrier joins r²SCAN's Fermi level to the bulk's HSE06 band edges through the electrostatic potential in that middle, with spin–orbit coupling in the valence edge. It is the named face's, and the interface energy is the mean of that face's and the opposite one's. The interface energy is against the bulk semiconductor and the strained contact, whose strain energy is the learned potential's, at the chemical potentials given, which are in the middle of any range that is left free, and against the pure element for any added atoms. That with no reservoir has each cell at the potentials that favour it least, of those that the two crystals allow. A relaxation has settled once its forces are under 0.12 eV/Å and the next step promises under 0.03 eV, or once they are under 0.35 eV/Å and two steps have gained under 0.03 eV.", "check_against_measurements": {"summary": "This method failed its comparison with measurements on such contacts. Against 8 published barriers of cleanly laid or reacted contacts on bare 6H-SiC, it was 0.39 eV off (root mean square), and 0.18 eV too high on average. Seven more, on oxygen-covered 3C-SiC, were 0.71 eV too low. Over all 15, the difference between two contacts was 0.51 eV off, which is worse than the 0.41 eV of predicting none, and had the right sign in only 12 of 23 pairs that differ by 0.2 eV or more. Most compounds, and interface energies, are unchecked. The calculated gaps are 0.11 to 0.14 eV under the measured ones in Hara's thesis (Kyoto University). So these values are this method's, and aren't known to be a real contact's.", "properties": {}}, "known_limit": "Where our DFT code holds a lanthanide's 4f shell in the core, it uses pslibrary's PAW files with an added f projector. That projector was set by agreement with VASP, so a repeat in VASP isn't wholly independent.", "notes": ["with one cell, the barrier is that of the arrangement found, and another search could give a different one", "on this polar face the barrier is rough, as the potential's slope in the semiconductor's middle is followed in a straight line to the face", "the 4f electrons of Lu are held in the core, as for a trivalent atom", "every interface is clean and at 0 K; the search lets the outer 3 to 4 Å of each crystal mix, which for a reactive metal can take up most or all of the contact, as that may be only 11 Å thick", "the search is short and can miss the lowest arrangement, and the barriers have no image lowering or band bending", "the k-mesh is shifted to leave out the zone's centre, so states at a band's very edge aren't sampled; a negative barrier means that the Fermi level lies in the band, and its size is rough", "VASP supplied the band edges' small steps from the k-mesh to the true extrema, and the spin–orbit shift", "the search could add or remove outer atoms, so the element that meets the contact needn't be the one that usually ends this face"], "electron_barrier_eV": 1.28, "hole_barrier_eV": 1.86, "hse06_band_gap_eV": 3.14, "interface_energy_J_per_m2": 1.15, "interface_energy_with_no_reservoir_J_per_m2": 2.31, "values_are": "means over the cells", "cells_without_a_result": 0, "barrier_standard_error_eV": 0.27, "barrier_standard_error_is": "from the 0.27 eV by which such a contact's cells usually scatter", "chemical_potentials_against_the_elements_eV": {"Si": -0.36, "C": -0.36, "Lu": -1.19, "B": -0.59}, "cells": [{"contact_face": "(0001)", "contact_strains_percent": [-4.9, -4.9], "area_angstrom2": 24.6, "formula": "C27B18Lu12Si27", "electron_barrier_eV": 1.28, "hole_barrier_eV": 1.86, "interface_energy_J_per_m2": 1.15, "rough_electron_barrier_at_the_opposite_face_eV": 0.97, "k_mesh": [6, 6, 1], "largest_force_eV_per_angstrom": 0.065, "relaxation_settled": true, "thickest_mixed_layer_angstrom": 0.0, "contact_atoms": 30, "contact_atoms_over_3.6_angstrom_from_the_semiconductors": 24, "structure_from_the_learned_potential": {"lattice_angstrom": [[0.0, 5.327, 0.0], [-4.614, -2.664, 0.0], [1.541, -0.881, 36.058]], "species": ["B", "B", "B", "B", "B", "B", "Lu", "Lu", "Lu", "C", "C", "C", "Si", "Si", "Si", "C", "C", "C", "Si", "Si", "Si", "C", "C", "C", "Si", "Si", "Si", "C", "C", "C", "Si", "Si", "Si", "C", "C", "C", "Si", "Si", "Si", "C", "C", "C", "Si", "Si", "Si", "C", "C", "C", "Si", "Si", "Si", "C", "C", "C", "Si", "Si", "Si", "C", "C", "C", "Si", "Si", "Si", "Lu", "Lu", "Lu", "B", "B", "B", "B", "B", "B", "Lu", "Lu", "Lu", "B", "B", "B", "B", "B", "B", "Lu", "Lu", "Lu"], "cartesian_positions_angstrom": [[-3.077, -0.007, -14.034], [-0.001, 5.321, -14.034], [-1.539, 2.657, -14.034], [-3.076, 1.77, -14.018], [-4.614, -0.894, -14.018], [-1.538, 4.433, -14.018], [-1.538, 0.886, -12.197], [-3.076, 3.549, -12.197], [-0.0, 3.549, -12.197], [-3.078, -0.002, -10.409], [-1.54, 2.662, -10.409], [-4.615, 2.662, -10.409], [-4.615, -0.89, -9.745], [-1.539, 4.438, -9.745], [-3.077, 1.774, -9.745], [-4.615, -0.89, -7.878], [-1.538, 4.437, -7.878], [-3.077, 1.774, -7.878], [-4.614, 0.885, -7.236], [-1.538, 0.886, -7.236], [-3.076, 3.55, -7.236], [-1.537, 0.887, -5.353], [-3.076, -1.777, -5.353], [-4.614, 0.888, -5.353], [-4.613, -0.888, -4.719], [-1.538, 4.438, -4.719], [-3.075, 1.774, -4.719], [-4.614, -0.888, -2.836], [-1.538, 4.44, -2.836], [-3.076, 1.776, -2.836], [-3.076, 0.0, -2.205], [0.0, 0.0, -2.205], [-1.538, 2.664, -2.205], [-3.076, 0.0, -0.312], [0.0, 0.0, -0.312], [-1.538, 2.664, -0.312], [-4.614, -0.888, 0.312], [-1.538, 4.44, 0.312], [-3.076, 1.776, 0.312], [-4.614, -0.888, 2.199], [-1.538, 4.44, 2.199], [-3.076, 1.776, 2.199], [-1.538, 0.888, 2.83], [-3.076, -1.776, 2.83], [-4.614, 0.888, 2.83], [-1.537, 0.889, 4.73], [-3.075, -1.774, 4.73], [-4.613, 0.889, 4.73], [-4.613, -0.887, 5.347], [-1.537, 4.441, 5.347], [-3.075, 1.778, 5.345], [-1.537, 4.442, 7.247], [-4.613, -0.884, 7.247], [-3.076, 1.779, 7.245], [-3.075, 0.004, 7.867], [-1.538, 2.667, 7.867], [-4.613, 2.667, 7.867], [-1.54, 2.665, 9.772], [-4.616, 2.665, 9.772], [-3.078, 0.001, 9.772], [-3.078, 1.776, 10.392], [-4.616, -0.888, 10.393], [-1.54, 4.44, 10.393], [-3.074, 0.001, 12.679], [-1.536, 2.665, 12.679], [-4.612, 2.665, 12.679], [-1.536, 0.887, 14.547], [-4.612, 0.887, 14.547], [-3.074, 3.55, 14.547], [-3.075, 1.774, 14.549], [-1.537, 4.438, 14.549], [-4.613, -0.89, 14.549], [-1.536, 2.665, 16.414], [-3.074, 0.001, 16.414], [-4.612, 2.665, 16.414], [-1.535, 0.887, 18.281], [-3.073, 3.551, 18.281], [-4.611, 0.887, 18.281], [-4.612, -0.889, 18.28], [-1.536, 4.438, 18.28], [-3.074, 1.775, 18.28], [-1.536, 2.666, 20.154], [-3.074, 0.002, 20.154], [-4.612, 2.666, 20.154]]}, "structure_relaxed_in_r2scan": {"lattice_angstrom": [[0.0, 5.327, 0.0], [-4.614, -2.664, 0.0], [1.541, -0.887, 36.202]], "species": ["B", "B", "B", "B", "B", "B", "Lu", "Lu", "Lu", "C", "C", "C", "Si", "Si", "Si", "C", "C", "C", "Si", "Si", "Si", "C", "C", "C", "Si", "Si", "Si", "C", "C", "C", "Si", "Si", "Si", "C", "C", "C", "Si", "Si", "Si", "C", "C", "C", "Si", "Si", "Si", "C", "C", "C", "Si", "Si", "Si", "C", "C", "C", "Si", "Si", "Si", "C", "C", "C", "Si", "Si", "Si", "Lu", "Lu", "Lu", "B", "B", "B", "B", "B", "B", "Lu", "Lu", "Lu", "B", "B", "B", "B", "B", "B", "Lu", "Lu", "Lu"], "cartesian_positions_angstrom": [[-3.08, 0.001, -14.045], [-0.004, 5.328, -14.045], [-1.542, 2.664, -14.045], [-3.076, 1.774, -14.03], [-4.614, -0.889, -14.03], [-1.538, 4.438, -14.03], [-1.542, 0.889, -12.21], [-3.08, 3.553, -12.21], [-0.004, 3.553, -12.21], [-3.075, -0.001, -10.414], [-1.537, 2.662, -10.414], [-4.613, 2.662, -10.414], [-4.613, -0.889, -9.757], [-1.538, 4.438, -9.757], [-3.076, 1.775, -9.757], [-4.614, -0.889, -7.872], [-1.537, 4.439, -7.872], [-3.076, 1.775, -7.872], [-4.613, 0.887, -7.241], [-1.538, 0.887, -7.241], [-3.076, 3.551, -7.241], [-1.538, 0.888, -5.349], [-3.075, -1.776, -5.349], [-4.613, 0.887, -5.349], [-4.613, -0.889, -4.722], [-1.537, 4.439, -4.722], [-3.076, 1.775, -4.722], [-4.614, -0.888, -2.836], [-1.538, 4.44, -2.836], [-3.076, 1.776, -2.836], [-3.076, 0.0, -2.205], [0.0, 0.0, -2.205], [-1.538, 2.664, -2.205], [-3.076, 0.0, -0.312], [0.0, 0.0, -0.312], [-1.538, 2.664, -0.312], [-4.614, -0.888, 0.312], [-1.538, 4.44, 0.312], [-3.076, 1.776, 0.312], [-4.614, -0.888, 2.199], [-1.538, 4.44, 2.199], [-3.076, 1.776, 2.199], [-1.538, 0.888, 2.83], [-3.076, -1.776, 2.83], [-4.614, 0.888, 2.83], [-1.539, 0.887, 4.72], [-3.077, -1.777, 4.721], [-4.615, 0.887, 4.72], [-4.615, -0.889, 5.342], [-1.539, 4.439, 5.342], [-3.077, 1.775, 5.342], [-1.538, 4.44, 7.23], [-4.613, -0.888, 7.23], [-3.076, 1.776, 7.23], [-3.076, 0.0, 7.858], [-1.538, 2.664, 7.858], [-4.614, 2.664, 7.858], [-1.537, 2.664, 9.753], [-4.613, 2.664, 9.753], [-3.075, 0.001, 9.753], [-3.075, 1.776, 10.391], [-4.613, -0.887, 10.391], [-1.537, 4.44, 10.391], [-3.077, 0.002, 12.745], [-1.539, 2.666, 12.745], [-4.615, 2.666, 12.745], [-1.535, 0.887, 14.595], [-4.611, 0.887, 14.595], [-3.073, 3.551, 14.595], [-3.077, 1.778, 14.594], [-1.539, 4.442, 14.594], [-4.615, -0.886, 14.594], [-1.537, 2.664, 16.492], [-3.075, 0.001, 16.492], [-4.612, 2.664, 16.492], [-1.526, 0.882, 18.377], [-3.064, 3.546, 18.377], [-4.602, 0.882, 18.377], [-4.623, -0.881, 18.377], [-1.548, 4.446, 18.377], [-3.085, 1.783, 18.377], [-1.536, 2.664, 20.271], [-3.074, 0.0, 20.271], [-4.612, 2.664, 20.271]]}}], "notes_on_the_results": {"notes": ["the search could add or remove atoms at the chemical potentials given, as if from a reservoir, and the interface energy includes what that gained; had the two crystals been their only source, with pure elements left over, the same cells would give 2.31 J/m², or less if those elements reacted in turn"]}, "run_times": ["structure search with the learned potential PET-MAD, 3 runs (84 to 253 atoms): 493 to 1,489 s each on 16 vCPUs (AMD EPYC).", "r²SCAN relaxation in our DFT code (84 atoms): 173 s on 16 vCPUs (AMD EPYC).", "r²SCAN single point in our DFT code (84 atoms): 155 s on 16 vCPUs (AMD EPYC)."]}